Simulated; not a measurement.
{"formula": "Sc3AgAu", "space_group": "Cmcm", "property": "magnetic ground state among collinear orders", "method": {"name": "r²SCAN", "program": "dft", "known_error": "On metals with no moment on V to Ni or in an f shell in our tests, it told rightly whether a magnet has a net moment or is an antiferromagnet in 4 of 7, gave moments to 7 of 18 that have no magnetic order, and made weak magnets' moments several times too large. Its competing phases and elements may have used any of our builds. Put on one zero, their energies agreed within 0.13 meV per atom in nine of ten, but about one magnetic run in fifty ended in another state."}, "notes": ["The moments are spins alone, and a site's is that within a sphere whose radius is about 0.4 of its atom's shortest bond.", "A label such as Sc1 counts that element's sites, in the structure's order.", "The values with spin–orbit coupling rest on a further run, with no atom moved and the spins started along c. All the others leave it out.", "r²SCAN can give a metal moments that are too large, or that the real one lacks, and can choose the wrong order."], "caution": "Some of these results are doubtful; see the notes after them.", "values": {"magnetic_order": "antiferromagnetic", "kind_of_order_is_decided_in_this_method": true, "net_moment_μB_per_formula_unit": 0.0, "site_moments_μB": {"Sc1": [0.38, -0.38], "Sc3": [0.36, -0.36]}, "with_spin_orbit": {"sizes_of_spin_moments_μB": {"Sc": {"from": 0.01, "to": 0.38}}}, "without_it_on_the_same_k_points": {"sizes_of_spin_moments_μB": {"Sc": {"from": 0.0, "to": 0.38}}}, "list_of_orders": [{"order": "the ground state's order (spins opposed in none of the Sc3–Sc3 pairs at 3.26 Å, none of the Sc1–Sc1 pairs at 4.77 Å, none of the Sc3–Sc3 pairs at 4.77 Å and all of the Sc1–Sc3 pairs at 6.84 Å)", "energy_meV_per_magnetic_atom": -7.3}, {"order": "parallel spins", "energy_meV_per_magnetic_atom": 0}, {"order": "spins opposed in none of the Sc3–Sc3 pairs at 3.26 Å and half at 4.77 Å (0.4 μB on only half of the Sc)", "energy_meV_per_magnetic_atom": 12.8}]}, "structure": {"cell": {"a": 4.774, "b": 18.134, "c": 4.775}, "sites": [["Sc", "4c", 0, 0.0615, 0.25], ["Sc", "4c", 0, 0.25, 0.25], ["Sc", "4c", 0, 0.4388, 0.25], ["Ag", "4c", 0, 0.6515, 0.25], ["Au", "4c", 0, 0.8445, 0.25]], "relaxed_in": "r²SCAN", "starting_structure": "a calculated one from the Alexandria database"}, "ground_state": {"method": "r²SCAN", "program": "dft", "energy_above_hull_meV_per_atom": 80}, "notes_on_the_results": {"notes": ["By their coarse meshes of k-points, the list's energies can be several meV off.", "Spins are parallel out to 6.75 Å, and opposed in all of the Sc1–Sc3 pairs at 6.84 Å and in none at 7.50 Å. The spins form (010) layers 2.2 to 6.8 Å apart, two up and two down.", "This is the lowest state found from 22 collinear starts. The list's distances and energies, per magnetic atom, are from rougher runs with fewer k-points, on the structure relaxed from parallel spins. With the full k-points, and relaxed only where that promised a gain, this state lies 6.4 meV per magnetic atom below parallel spins. Relaxing this order promised next to no gain, so its structure is the one to which the parallel start relaxed. The list leaves out further states, from +15.5 up. The atoms that count as magnetic here are 2/3 of the Sc."]}}